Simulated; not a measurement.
{"material": "amorphous Si₀.₉Hf₀.₁O₂ on 4H-SiC", "family": "amorphous insulators on GaN and silicon carbide", "design": {"channel": "4H-SiC", "host": "Si", "guest": "Hf", "share": 0.1, "nitrogen": 0}, "what": "one cell of amorphous Si₀.₉Hf₀.₁O₂", "formula": "Hf4O76Si34", "method": "Quenched from the melt with the learned potential PET-MAD, which also gave the vibrations, and relaxed with its cell in r²SCAN (our DFT code). The gap with vibrations is from one snapshot, so its difference from the gap at rest is noisy. A gap is at Γ. It passes over one filled level for every 20 anions, and up to as many empty ones that are spread over fewer than ten atoms. The optical permittivity is from r²SCAN in VASP.", "check_against_measurements": {"summary": "Barriers for holes were compared with 18 photoemission values from three groups, mostly of simple oxides on GaN. A change of insulator within one group's values was 0.63 eV off, against 1.03 eV for predicting no change, but among the metal oxides alone it was hardly better than predicting no change. Barriers for electrons failed the same check (1.6 eV off, no better than no change), and oxynitrides, the interface's own dipole and the other properties are unchecked.", "properties": {"barrier for holes": {"bar": "missed, with an error in a change of 0.63 eV, where 0.5 was allowed and predicting no change gives 1.03", "least_change_taken_as_resolved": "0.65 eV"}}, "failed": {"barrier for electrons": "an error in a change of 1.63 eV, against a bar of 0.50 and 1.60 for predicting no change"}}, "known_limit": "Against 12 measured cases on GaN and SiC, ten of this method's conduction edges were within about 0.8 eV, as often high as low. MgO's was about 3 eV too low, and that of an oxide of Al and Ti 1.5 eV too high. So a change in the barrier for electrons between insulators was no better than predicting none.", "caveats": ["By our own rule, a cell is partly crystallised if its cations' strongest Bragg peak is over half a perfect crystal's. Glassy ones have 0.15 to 0.4 of it, and some lie between.", "The hybrid's gaps of these glasses can miss those of real films by about 2 eV either way. Silica's is 9.9 eV against a measured 8.9 (Afanas'ev and Stesmans, 2000), and MgO's barriers on GaN are 2.3 eV for holes and 0.1 for electrons, against a measured 1.2 and 2.8 (Supardan and colleagues, 2019)."], "quench_ps": 13.8, "partly_crystallised": false, "density_g_cm3": 2.766, "optical_permittivity_zz": 2.232, "gap_ev": {"r2scan": 6.096, "hse06": 7.259, "dielectric_dependent_pbe0": 10.09, "dielectric_dependent_pbe0_with_vibrations": 9.027}, "cations": {"Hf": {"anions_around": 5.25, "median_bond_angstrom": 1.99}, "Si": {"anions_around": 4.0, "median_bond_angstrom": 1.622}}, "largest_force_left_ev_angstrom": 0.049, "structure_from_learned_potential": {"lattice_angstrom": [[11.946, 0.0, 0.0], [0.0, 11.946, 0.0], [0.0, 0.0, 11.946]], "sites_fractional": [["O", 0.477, 0.8735, 0.4598], ["O", 0.218, 0.6583, 0.9943], ["O", 0.1387, 0.3243, 0.6796], ["Si", 0.2259, 0.3001, 0.5759], ["O", 0.3724, 0.2392, 0.2358], ["Si", 0.3435, 0.9169, 0.8124], ["Si", 0.8003, 0.1672, 0.06], ["O", 0.9833, 0.3612, 0.4816], ["O", 0.7261, 0.0666, 0.1096], ["O", 0.426, 0.1889, 0.0253], ["O", 0.5763, 0.3265, 0.5958], ["O", 0.9263, 0.276, 0.6803], ["O", 0.2768, 0.2499, 0.8794], ["O", 0.065, 0.1218, 0.6417], ["O", 0.1645, 0.2343, 0.4749], ["Si", 0.8981, 0.5254, 0.1773], ["Si", 0.5323, 0.3809, 0.4704], ["Si", 0.1915, 0.8942, 0.5901], ["O", 0.0573, 0.9205, 0.6003], ["Si", 0.4014, 0.2922, 0.1134], ["O", 0.9681, 0.451, 0.0853], ["Si", 0.1477, 0.6425, 0.5895], ["Si", 0.9556, 0.0897, 0.8854], ["Si", 0.7659, 0.6987, 0.8594], ["O", 0.3488, 0.7391, 0.2336], ["O", 0.5824, 0.1932, 0.2667], ["O", 0.2556, 0.915, 0.7089], ["O", 0.4663, 0.4882, 0.5216], ["Si", 0.5376, 0.7635, 0.7504], ["O", 0.2895, 0.3558, 0.0709], ["O", 0.921, 0.864, 0.0887], ["O", 0.327, 0.2346, 0.632], ["Hf", 0.3648, 0.6215, 0.9225], ["O", 0.0474, 0.0146, 0.1964], ["O", 0.4795, 0.1847, 0.8083], ["O", 0.8382, 0.1403, 0.931], ["Si", 0.336, 0.5263, 0.5265], ["O", 0.0857, 0.7863, 0.8664], ["Si", 0.9005, 0.3693, 0.5851], ["O", 0.2694, 0.4104, 0.5136], ["O", 0.723, 0.3543, 0.7566], ["Hf", 0.4773, 0.1845, 0.6471], ["O", 0.6809, 0.151, 0.6489], ["O", 0.0074, 0.5861, 0.9033], ["O", 0.9157, 0.6493, 0.1266], ["Si", 0.2957, 0.6274, 0.2949], ["Si", 0.451, 0.6588, 0.1809], ["Si", 0.0332, 0.9393, 0.0845], ["Hf", 0.652, 0.3652, 0.203], ["O", 0.7795, 0.3269, 0.5396], ["O", 0.0638, 0.6473, 0.6953], ["O", 0.8777, 0.4798, 0.6638], ["Si", 0.6506, 0.7862, 0.2847], ["O", 0.4501, 0.0397, 0.5866], ["Si", 0.9601, 0.1117, 0.2386], ["Si", 0.0726, 0.2967, 0.3976], ["O", 0.6657, 0.7718, 0.4204], ["O", 0.6679, 0.929, 0.5827], ["O", 0.0879, 0.578, 0.4835], ["O", 0.3267, 0.4669, 0.8877], ["O", 0.4601, 0.6641, 0.7959], ["O", 0.5681, 0.6892, 0.2386], ["O", 0.4693, 0.8806, 0.7762], ["O", 0.7705, 0.4832, 0.1917], ["Si", 0.7283, 0.0483, 0.5572], ["Si", 0.4579, 0.1889, 0.3268], ["O", 0.3014, 0.8211, 0.9026], ["O", 0.9008, 0.4043, 0.8787], ["O", 0.5574, 0.7469, 0.6171], ["O", 0.0202, 0.2034, 0.3187], ["O", 0.6141, 0.4036, 0.3696], ["Si", 0.8402, 0.7574, 0.1045], ["O", 0.1438, 0.8621, 0.0656], ["Si", 0.0808, 0.5326, 0.3532], ["O", 0.4649, 0.6497, 0.0482], ["Si", 0.0481, 0.2316, 0.7188], ["O", 0.1253, 0.4045, 0.3352], ["O", 0.9343, 0.01, 0.7761], ["Si", 0.3809, 0.1639, 0.8995], ["O", 0.7307, 0.2796, 0.0867], ["O", 0.2667, 0.5833, 0.6297], ["O", 0.4174, 0.0671, 0.3688], ["O", 0.8555, 0.0558, 0.301], ["O", 0.8831, 0.7334, 0.7981], ["Si", 0.0098, 0.687, 0.8134], ["O", 0.3405, 0.0355, 0.8772], ["O", 0.0236, 0.0198, 0.9768], ["Si", 0.2498, 0.369, 0.941], ["O", 0.0381, 0.1921, 0.8467], ["Si", 0.7013, 0.2877, 0.6416], ["O", 0.3195, 0.6154, 0.427], ["O", 0.1635, 0.6101, 0.2771], ["O", 0.1184, 0.398, 0.9338], ["O", 0.1868, 0.7655, 0.552], ["O", 0.3881, 0.5454, 0.232], ["Si", 0.1812, 0.7833, 0.9632], ["Si", 0.8149, 0.4532, 0.7862], ["Si", 0.3989, 0.9829, 0.4746], ["Si", 0.0004, 0.4602, 0.9541], ["O", 0.5094, 0.3741, 0.1232], ["Hf", 0.6914, 0.0535, 0.2719], ["O", 0.956, 0.5322, 0.3016], ["O", 0.6828, 0.0909, 0.4405], ["O", 0.2665, 0.9577, 0.4949], ["O", 0.66, 0.7646, 0.8084], ["O", 0.7661, 0.7738, 0.216], ["O", 0.7529, 0.5637, 0.8342], ["O", 0.8628, 0.0363, 0.5734], ["Si", 0.5935, 0.8323, 0.5188], ["O", 0.7689, 0.7321, 0.991], ["O", 0.9188, 0.1791, 0.1283], ["Si", 0.9763, 0.0187, 0.6467], ["O", 0.6095, 0.9127, 0.2644], ["O", 0.4575, 0.2681, 0.4406]]}, "structure_after_r2scan": {"lattice_angstrom": [[11.848, -0.037, 0.061], [-0.037, 12.423, -0.418], [0.061, -0.418, 11.779]], "sites_fractional": [["O", 0.4705, 0.8881, 0.4629], ["O", 0.2274, 0.6709, 0.9762], ["O", 0.1454, 0.3114, 0.6925], ["Si", 0.2366, 0.3078, 0.5878], ["O", 0.363, 0.2376, 0.2372], ["Si", 0.3391, 0.9212, 0.8013], ["Si", 0.8073, 0.1612, 0.0681], ["O", 0.0012, 0.3526, 0.4968], ["O", 0.7311, 0.0644, 0.1106], ["O", 0.4145, 0.1827, 0.0262], ["O", 0.5819, 0.322, 0.594], ["O", 0.9324, 0.2756, 0.6945], ["O", 0.2769, 0.2514, 0.8773], ["O", 0.0604, 0.1192, 0.6335], ["O", 0.1869, 0.2375, 0.4778], ["Si", 0.894, 0.5299, 0.1813], ["Si", 0.5306, 0.3757, 0.4775], ["Si", 0.1855, 0.8891, 0.5752], ["O", 0.0521, 0.9203, 0.5869], ["Si", 0.3956, 0.2874, 0.1163], ["O", 0.9727, 0.4676, 0.0838], ["Si", 0.1485, 0.6467, 0.5819], ["Si", 0.9621, 0.0831, 0.887], ["Si", 0.7589, 0.6946, 0.8593], ["O", 0.3455, 0.7241, 0.2389], ["O", 0.5749, 0.1886, 0.2686], ["O", 0.2537, 0.9089, 0.6942], ["O", 0.4655, 0.4806, 0.5352], ["Si", 0.5341, 0.7665, 0.745], ["O", 0.2902, 0.3567, 0.0736], ["O", 0.9271, 0.8508, 0.0766], ["O", 0.3496, 0.2697, 0.6436], ["Hf", 0.3688, 0.6144, 0.9103], ["O", 0.0372, 0.0068, 0.2009], ["O", 0.4828, 0.1842, 0.8122], ["O", 0.8457, 0.1369, 0.9357], ["Si", 0.3372, 0.5261, 0.5324], ["O", 0.0818, 0.7838, 0.8661], ["Si", 0.911, 0.3587, 0.5966], ["O", 0.2581, 0.4211, 0.5341], ["O", 0.721, 0.3582, 0.7596], ["Hf", 0.483, 0.1865, 0.6504], ["O", 0.681, 0.1573, 0.6561], ["O", 0.0139, 0.5862, 0.8965], ["O", 0.8995, 0.6525, 0.1445], ["Si", 0.3066, 0.6088, 0.2896], ["Si", 0.4556, 0.6621, 0.1744], ["Si", 0.032, 0.9345, 0.0818], ["Hf", 0.6528, 0.364, 0.2081], ["O", 0.7926, 0.3118, 0.5431], ["O", 0.061, 0.6494, 0.6873], ["O", 0.8822, 0.4716, 0.6702], ["Si", 0.6462, 0.8068, 0.2803], ["O", 0.4204, 0.055, 0.5878], ["Si", 0.9597, 0.1088, 0.2479], ["Si", 0.0874, 0.2892, 0.4048], ["O", 0.6631, 0.7967, 0.4164], ["O", 0.6549, 0.9435, 0.5946], ["O", 0.096, 0.571, 0.4768], ["O", 0.3319, 0.4614, 0.8902], ["O", 0.4551, 0.6693, 0.7835], ["O", 0.5712, 0.7065, 0.229], ["O", 0.4677, 0.8815, 0.7723], ["O", 0.7672, 0.4822, 0.1932], ["Si", 0.722, 0.0516, 0.5619], ["Si", 0.4477, 0.1878, 0.326], ["O", 0.2959, 0.8412, 0.8956], ["O", 0.8969, 0.414, 0.8841], ["O", 0.5564, 0.7571, 0.6083], ["O", 0.0318, 0.1914, 0.3312], ["O", 0.6173, 0.3965, 0.3781], ["Si", 0.8383, 0.7585, 0.1064], ["O", 0.1474, 0.8653, 0.0658], ["Si", 0.0877, 0.5163, 0.3468], ["O", 0.4654, 0.6542, 0.0385], ["Si", 0.0521, 0.2229, 0.7241], ["O", 0.1263, 0.39, 0.3336], ["O", 0.9379, 0.0073, 0.7711], ["Si", 0.3759, 0.1639, 0.8953], ["O", 0.7388, 0.2707, 0.1011], ["O", 0.2715, 0.6041, 0.6284], ["O", 0.4067, 0.0712, 0.3664], ["O", 0.848, 0.069, 0.3104], ["O", 0.8792, 0.723, 0.8002], ["Si", 0.0084, 0.6836, 0.8116], ["O", 0.3326, 0.0428, 0.8588], ["O", 0.0226, 0.0119, 0.9771], ["Si", 0.2523, 0.3693, 0.9422], ["O", 0.0463, 0.1804, 0.8501], ["Si", 0.7051, 0.2869, 0.6422], ["O", 0.3305, 0.5936, 0.4214], ["O", 0.1767, 0.578, 0.2663], ["O", 0.1212, 0.4032, 0.9317], ["O", 0.1779, 0.7626, 0.5363], ["O", 0.4103, 0.545, 0.2183], ["Si", 0.1855, 0.7908, 0.9551], ["Si", 0.8122, 0.4557, 0.7907], ["Si", 0.3863, 0.9904, 0.4691], ["Si", 0.0045, 0.4691, 0.951], ["O", 0.5101, 0.3594, 0.128], ["Hf", 0.6838, 0.0592, 0.2727], ["O", 0.9604, 0.5257, 0.3017], ["O", 0.6693, 0.0885, 0.448], ["O", 0.2557, 0.9509, 0.479], ["O", 0.6558, 0.7589, 0.807], ["O", 0.7662, 0.8029, 0.2156], ["O", 0.7445, 0.5635, 0.8341], ["O", 0.8569, 0.0352, 0.5713], ["Si", 0.5859, 0.8478, 0.5206], ["O", 0.7626, 0.7265, 0.9947], ["O", 0.9254, 0.1738, 0.1388], ["Si", 0.9739, 0.0175, 0.639], ["O", 0.5974, 0.9244, 0.2612], ["O", 0.4499, 0.2718, 0.44]]}, "run_times": ["r²SCAN and HSE06 on the channel's crystal in our DFT code (8 atoms): 8 s on 16 vCPUs (Intel Xeon).", "melt, quench and vibrations of the glass with PET-MAD, 6 runs (114 atoms): 2,569 to 2,647 s each on 4 vCPUs (AMD EPYC).", "r²SCAN relaxation of the glass in our DFT code, 6 runs (114 atoms): 123 to 323 s each on 16 vCPUs (AMD EPYC, Intel Xeon).", "levels of the glass in our DFT code, once with HSE06 and twice with dielectric-dependent PBE0, 6 runs (114 atoms): 223 to 369 s each on 16 vCPUs (AMD EPYC, Intel Xeon).", "melt and quench of the insulator on the channel with PET-MAD, 10 runs (288 atoms): 881 to 2,048 s each on 16 vCPUs (AMD EPYC, Intel Xeon).", "r²SCAN relaxation of the stack in our DFT code, 10 runs (384 atoms): 214 to 573 s each on 16 vCPUs (AMD EPYC, Intel Xeon)."]}